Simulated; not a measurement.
{"formula": "Mg2V3O8", "space_group": "C2/m", "property": "band gap", "method": {"name": "HSE06, without phonons or spin–orbit coupling", "program": "dft", "known_error": "In our tests on seven magnetic oxides of Ti or V, HSE06's gap was 0.9 to 2.2 eV wider than the measured one."}, "notes": ["Whether the gap is direct is judged in the zone of the magnetic cell, which is twice as large as the crystal's primitive cell and folds its bands.", "HSE06 can hold up moments and open a false gap in a compound that is really a metal, as many with one d electron or a mixed valence are.", "The remaining notes are on the crystal's structure and ground state.", "r²SCAN+U can choose the wrong magnetic order, or give one to a crystal that really has none.", "A U can give moments to a compound with one d electron that really has none, as it does the metal SrVO₃, and VO₂, whose ions really pair."], "caution": "The crystal's structure or ground state is in some doubt; see the notes after the results.", "structure": {"cell": {"a": 10.312, "b": 5.971, "c": 4.773, "beta": 110.72}, "sites": [["Mg", "4i", 0.2754, 0, 0.8456], ["V", "2a", 0, 0, 0], ["V", "4h", 0, 0.27, 0.5], ["O", "4i", 0.1065, 0, 0.4006], ["O", "4i", 0.3961, 0, 0.5834], ["O", "8j", 0.1165, 0.2238, 0.8932]], "relaxed_in": "r²SCAN+U (U = 1 eV on V)", "starting_structure": "a calculated one from the Alexandria database"}, "values": {"band_gap_eV": 2.33, "gap_type": "indirect", "least_direct_gap_eV": 2.47, "sizes_of_the_largest_moments_within_atomic_spheres_μB": {"V": 0.79}}, "ground_state": {"method": "r²SCAN+U", "program": "dft", "energy_above_hull_meV_per_atom": 55, "band_gap_eV": 0.87, "magnetic_order": "antiferromagnetic"}, "notes_on_the_results": {"notes": ["The remaining notes are on the crystal's structure and ground state.", "The crystal's relaxation began in space group P2 with 26 atoms in the primitive cell, and ended within 0.03 Å of the higher symmetry of space group C2/m.", "Another structure of this formula, one from the Materials Project in space group P31c, lies 12 meV per atom below the crystal.", "Relaxing the crystal in its magnetic order failed or led to another order, so its structure is not its own minimum."]}, "run_times": {"this_property": ["HSE06 single point with band energies (26 atoms, 30 k-points, bands at 7 k-points, spin-polarised): 1.9 min on 16 vCPUs (AMD EPYC)."]}}